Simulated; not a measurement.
{"formula": "Pb2Br3F", "space_group": "C2/m", "property": "spin–orbit splittings at the band edges", "method": {"name": "r²SCAN with spin–orbit coupling", "program": "dft", "known_error": "In our tests on 11 semiconductors with no atom heavier than tellurium, r²SCAN's split-off energies were typically 5% under the measured ones (in Carrier and Wei, arXiv:cond-mat/0403409), while its gaps are usually too narrow, and its spin splittings have had only one test against measurement (Sakano et al., arXiv:1205.3005)."}, "notes": ["The bands, and so the gap, were made self-consistent with spin–orbit coupling, with no atom moved.", "The crystal has an inversion, which with time reversal keeps every level twofold, so no band's spins are split.", "The ground state's gap with the coupling is from another run, whose band edges were sought in another way.", "Coordinates of k are in the reciprocal axes of the conventional cell.", "The remaining notes are on the crystal's structure and ground state.", "Without spin–orbit coupling, the gap in r²SCAN+rVV10 of a halide of Tl or Pb is typically about 10% too narrow.", "With spin–orbit coupling a gap in r²SCAN+rVV10 is usually too narrow, so it needn't be nearer the real one than the gap without."], "values": {"r²SCAN_gap_without_the_coupling_eV": 2.85, "r²SCAN_gap_with_the_coupling_eV": 2.52, "valence_top_at": "zone-boundary point k = (1, 0, −0.5)", "conduction_bottom_at": "zone-boundary point k = (1, 0, −0.5)", "valence_spin_splitting_meV": 0, "valence_spin_splitting_coefficient_α_eV_Å": 0, "conduction_spin_splitting_meV": 0, "conduction_spin_splitting_coefficient_α_eV_Å": 0}, "structure": {"cell": {"a": 16.5, "b": 4.315, "c": 11.062, "beta": 115.45}, "sites": [["Pb", "4i", 0.1018, 0, 0.4411], ["Pb", "4i", 0.3653, 0, 0.1846], ["Br", "4i", 0.1522, 0, 1.0073], ["Br", "4i", 0.272, 0, 0.377], ["Br", "4i", 0.4447, 0, 0.7709], ["F", "4i", 0.0641, 0, 0.6439]], "relaxed_in": "r²SCAN+rVV10", "starting_structure": "a calculated one from the Alexandria database"}, "ground_state": {"method": "r²SCAN+rVV10", "program": "dft", "energy_above_hull_meV_per_atom": 83, "magnetic_order": "none"}, "notes_on_the_results": {"notes": ["Without the coupling, neither edge is a threefold level that lies clear of the other bands, so no split-off energy is given."]}, "run_times": {"this_property": ["r²SCAN single point, 2 runs (12 atoms): 11 s (36 k-points) and 18 s (108 k-points) on 4 vCPUs (Intel Xeon).", "r²SCAN single point with band energies (12 atoms, 36 k-points, bands at 81 k-points): 13 s on 16 vCPUs (Intel Xeon).", "r²SCAN single point with band energies, 2 runs (12 atoms, 36 k-points, bands at 27 k-points): 26 to 27 s each on 4 vCPUs (Intel Xeon).", "r²SCAN+SOC single point with band energies (12 atoms, 36 k-points, with a search for the band edges over many further k-points): 14 s on 16 vCPUs (Intel Xeon).", "Together these used 13 vCPU-minutes."]}}